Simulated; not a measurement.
{"formula": "Ni13Al2", "space_group": "P-1", "property": "plasma frequency and Fermi velocity", "method": {"name": "r²SCAN", "program": "The DFT code and BoltzTraP2 26.3.1", "known_error": "In our tests on 28 metals, its plasma frequencies missed the measured ones by 13% in the median and were mostly too high, most of all in the magnets Fe and FeSn, at 1.7 and 2.6 times the measured."}, "notes": ["BoltzTraP2 interpolated the bands from 15472 irreducible k-points. The sums over the Fermi surface are at 300 K, without spin–orbit coupling. The plasma frequency is Drude's, unscreened. All electrons are taken to have one mean free path λ, which isn't calculated. Correlations that make electrons heavier are left out.", "These are the figures of the magnetic order that is given, and can change much with that order.", "The remaining notes are on the crystal's structure and ground state.", "r²SCAN can give a metal moments that are too large, or that the real one lacks, and can choose the wrong order."], "structure": {"cell": {"a": 5.507, "b": 5.559, "c": 6.084, "alpha": 68.36, "beta": 69.15, "gamma": 84.23}, "sites": [["Ni", "1a", 0, 0, 0], ["Ni", "2i", 0.0697, 0.7404, 0.3987], ["Ni", "2i", 0.1971, 0.2026, 0.199], ["Ni", "2i", 0.2685, 0.9372, 0.6027], ["Ni", "2i", 0.3328, 0.6676, 0.0024], ["Ni", "2i", 0.3975, 0.4003, 0.3931], ["Ni", "2i", 0.4695, 0.13, 0.798], ["Al", "2i", 0.1426, 0.4654, 0.7859]], "relaxed_in": "r²SCAN", "starting_structure": "a calculated one from the Alexandria database"}, "values": {"plasma_frequency_eV": 4.66, "rms_fermi_velocity_1e5_m_per_s": 3.03, "resistivity_times_mean_free_path_1e-16_ohm_m2": 10.0, "lowest_plasma_frequency_eV": 4.47, "highest_plasma_frequency_eV": 4.85, "resistivity_times_mean_free_path_along_best_axis_1e-16_ohm_m2": 8.88, "resistivity_times_mean_free_path_along_worst_axis_1e-16_ohm_m2": 10.9, "spin_polarisation_of_current_percent": 74}, "ground_state": {"method": "r²SCAN", "program": "dft", "energy_above_hull_meV_per_atom": 47, "magnetic_order": "ferromagnetic"}, "notes_on_the_results": {"notes": ["The plasma frequency is 4.85 eV at 12° from [1−1−1], 4.66 at 17° from [101] and 4.47 at 22° from [11−1], with a root mean square of 4.66.", "The resistivity times λ is 8.88 × 10⁻¹⁶ Ω m² at 15° from [1−1−1], 10.5 at 16° from [01−1] and 10.9 at 8° from [110], with a harmonic mean of 10.0.", "The mean plasma frequency is 4.35 eV for the majority spin and 1.68 eV for the minority spin, which add in squares. In these sums the two spins have 0.19 and 0.79 states per eV and atom, with root-mean-square velocities of 6.49 and 1.22 × 10⁵ m/s. With one relaxation time, the current's spin polarisation is 74%, in favour of the majority spin."]}, "run_times": {"this_property": ["r²SCAN single point with band energies, 90 runs (15 atoms, 567 k-points, spin-polarised): from 61 s (bands at 297 k-points) to 4.5 min (bands at 288 k-points) on 16 vCPUs, summing to 3.5 h.", "BoltzTraP2, band interpolation and Boltzmann transport, 3 runs (15 atoms): from 23 s (26 bands, 650 irreducible k-points) to 45 s (26 bands, 1,879 irreducible k-points) on 4 vCPUs (AMD EPYC), summing to 94 s.", "BoltzTraP2, band interpolation and Boltzmann transport, 2 runs (15 atoms, 26 bands): 96 s (5,474 irreducible k-points) and 12 min (15,472 irreducible k-points) on 32 vCPUs.", "Together these used 63 vCPU-hours."]}}